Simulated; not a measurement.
{"formula": "NaYbMnO3", "space_group": "Cmcm", "property": "altermagnetism and spin splitting", "method": {"name": "r²SCAN+U (U = 1.7 eV on Mn)", "program": "dft", "known_error": "Its classing of a given order agreed with a second analysis for all 137 antiferromagnets in our tests, so it is as sure as the calculated order and structure."}, "notes": ["These values belong to the calculated collinear order, which may well not be the real one, and another order would have others.", "The values leave out spin–orbit coupling.", "The remaining notes are on the crystal's structure and ground state.", "r²SCAN binds trivalent Yb too weakly, by about 0.6 eV for each Yb atom beyond its usual error, and divalent YbCl₂ by 0.4, in our tests against measurement. It also puts Yb's filled 4f levels too high, which narrows the gap of a compound of divalent Yb or closes it.", "Beside the open 4f shell of trivalent Ce, Eu or Yb, the gap in r²SCAN+U usually opens at the 4f levels, and was 4 to 8 times too narrow in our tests on five oxides.", "r²SCAN+U can choose the wrong magnetic order, or give one to a crystal that really has none."], "caution": "The crystal's structure or ground state is in some doubt; see the notes after the results.", "structure": {"cell": {"a": 3.437, "b": 12.895, "c": 8.8}, "sites": [["Na", "4c", 0, 0.3522, 0.25], ["Yb", "4a", 0, 0, 0], ["Mn", "4c", 0, 0.6036, 0.25], ["O", "4c", 0, 0.9892, 0.25], ["O", "8f", 0, 0.3909, 0.5316]], "relaxed_in": "r²SCAN+U (U = 1.7 eV on Mn)", "starting_structure": "a calculated one from the Open Quantum Materials Database"}, "values": {"is_altermagnet": false, "largest_spin_moment_within_a_sphere_μB": 3.71, "best_other_order_less_best_altermagnet_meV_per_magnetic_atom": -29}, "ground_state": {"method": "r²SCAN+U", "program": "dft", "energy_above_hull_meV_per_atom": 231, "magnetic_order": "antiferromagnetic"}, "notes_on_the_results": {"notes": ["In the calculated order, Mn spins are opposed in all of the Mn–Mn pairs at 3.44 Å. In the calculated order, Yb spins are opposed in all of the Yb–Yb pairs at 3.44 Å and in none at 4.40 Å. The real crystal's pattern can be another.", "It isn't an altermagnet, since a translation takes one spin's atoms to the other's, which makes the two spins' bands the same at every k-point. Of the orders that were searched, the best altermagnet lies 29 meV per Yb or Mn atom higher. That compares the best order of each sort on the structure and k-points of the search's rougher runs, and so leaves out what each gains by relaxing.", "The remaining notes are on the crystal's structure and ground state.", "The crystal's relaxation moved far from the starting structure.", "In its magnetic order, a distortion strains the crystal by up to 0.3%, which is averaged out in the structure that is given."]}}